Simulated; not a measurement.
{"series": "Responses to fields and strains: AlN with 12 In on cation sites, in a cell of 48 formula units, stress-free", "what_changes": "the dopants' arrangement", "about": "These values are gathered from the members' own records, and the series may have further members that aren't given here. A pair of members is compared in the methods that have both. The methods disagree on it if two put it in opposite orders, each by more than any stated margin, and it's otherwise too close to tell if one is within that margin. Signs are counted likewise. A percentage is null where the mean size is within the margin. Agreement between methods doesn't show that they're right.", "quantities": [{"quantity": "the wurtzite phase's static permittivity along c", "methods_and_checks": ["DFT, for one domain at 0 K, from structures that the learned potential PET-MAD proposed. Each functional has its own relaxations. Against measurements, the static permittivity of stress-free cells in r²SCAN+rVV10 had errors of −35 to +15% (9 values) in AlN and its alloys."], "members": [{"member": "in quasi-random arrangement 1", "r²SCAN+rVV10": 10.15, "r²SCAN": 10.2, "PBEsol": 10.82, "LDA": 10.47, "HSE06": 10.0}, {"member": "in quasi-random arrangement 2", "r²SCAN+rVV10": 10.1, "r²SCAN": 10.15, "PBEsol": 10.78, "LDA": 10.43, "HSE06": 9.96}, {"member": "in quasi-random arrangement 3", "r²SCAN+rVV10": 10.07, "r²SCAN": 10.12, "PBEsol": 10.75, "LDA": 10.4, "HSE06": 9.93}, {"member": "in quasi-random arrangement 4", "r²SCAN+rVV10": 10.13, "r²SCAN": 10.18, "PBEsol": 10.81, "LDA": 10.46, "HSE06": 9.98}, {"member": "filling adjacent basal planes in turn", "r²SCAN+rVV10": 9.73, "r²SCAN": 9.78, "PBEsol": 10.52, "LDA": 10.17, "HSE06": 9.56}, {"member": "confined to every second basal plane", "r²SCAN+rVV10": 9.74, "r²SCAN": 9.78, "PBEsol": 10.43, "LDA": 10.1, "HSE06": 9.6}, {"member": "filling whole columns along c", "r²SCAN+rVV10": 10.15, "r²SCAN": 10.2, "PBEsol": 10.81, "LDA": 10.46, "HSE06": 9.99}], "agreement": {"margin": 0.05, "all methods": {"on_each_member's_sign": {"agree": 7, "disagree": 0}, "on_each_pair's_order": {"agree": 12, "disagree": 0, "too_close_to_tell": 9}}, "r²SCAN against r²SCAN+rVV10": {"on_each_member's_sign": {"agree": 7, "disagree": 0}, "on_each_pair's_order": {"agree": 13, "disagree": 0, "too_close_to_tell": 8}, "mean_difference": 0.0486, "mean_absolute_difference_as_percent_of_the_mean_size": 0.5, "mean_absolute_difference_in_changes_between_members_as_percent_of_their_mean_size": 1.4}, "PBEsol against r²SCAN+rVV10": {"on_each_member's_sign": {"agree": 7, "disagree": 0}, "on_each_pair's_order": {"agree": 13, "disagree": 0, "too_close_to_tell": 8}, "mean_difference": 0.693, "mean_absolute_difference_as_percent_of_the_mean_size": 6.9, "mean_absolute_difference_in_changes_between_members_as_percent_of_their_mean_size": 20.1}, "LDA against r²SCAN+rVV10": {"on_each_member's_sign": {"agree": 7, "disagree": 0}, "on_each_pair's_order": {"agree": 13, "disagree": 0, "too_close_to_tell": 8}, "mean_difference": 0.346, "mean_absolute_difference_as_percent_of_the_mean_size": 3.5, "mean_absolute_difference_in_changes_between_members_as_percent_of_their_mean_size": 22.0}, "HSE06 against r²SCAN+rVV10": {"on_each_member's_sign": {"agree": 7, "disagree": 0}, "on_each_pair's_order": {"agree": 12, "disagree": 0, "too_close_to_tell": 9}, "mean_difference": -0.15, "mean_absolute_difference_as_percent_of_the_mean_size": 1.5, "mean_absolute_difference_in_changes_between_members_as_percent_of_their_mean_size": 6.5}}}, {"quantity": "the wurtzite phase's e33, in C/m²", "methods_and_checks": ["DFT, for one domain at 0 K, from structures that the learned potential PET-MAD proposed. Each functional has its own relaxations. Against measurements, the constants e of stress-free cells in r²SCAN+rVV10 had errors of −13 to +24% (14 values) in AlN and its alloys."], "members": [{"member": "in quasi-random arrangement 1", "r²SCAN+rVV10": 1.36, "r²SCAN": 1.3, "PBEsol": 1.37, "LDA": 1.42, "HSE06": 1.34}, {"member": "in quasi-random arrangement 2", "r²SCAN+rVV10": 1.35, "r²SCAN": 1.3, "PBEsol": 1.36, "LDA": 1.41, "HSE06": 1.33}, {"member": "in quasi-random arrangement 3", "r²SCAN+rVV10": 1.34, "r²SCAN": 1.29, "PBEsol": 1.35, "LDA": 1.4, "HSE06": 1.33}, {"member": "in quasi-random arrangement 4", "r²SCAN+rVV10": 1.35, "r²SCAN": 1.29, "PBEsol": 1.36, "LDA": 1.41, "HSE06": 1.33}, {"member": "filling adjacent basal planes in turn", "r²SCAN+rVV10": 1.17, "r²SCAN": 1.12, "PBEsol": 1.22, "LDA": 1.28, "HSE06": 1.2}, {"member": "confined to every second basal plane", "r²SCAN+rVV10": 1.19, "r²SCAN": 1.14, "PBEsol": 1.21, "LDA": 1.26, "HSE06": 1.19}, {"member": "filling whole columns along c", "r²SCAN+rVV10": 1.39, "r²SCAN": 1.34, "PBEsol": 1.39, "LDA": 1.44, "HSE06": 1.36}], "agreement": {"margin": 0.015, "all methods": {"on_each_member's_sign": {"agree": 7, "disagree": 0}, "on_each_pair's_order": {"agree": 14, "disagree": 1, "too_close_to_tell": 6}}, "r²SCAN against r²SCAN+rVV10": {"on_each_member's_sign": {"agree": 7, "disagree": 0}, "on_each_pair's_order": {"agree": 15, "disagree": 0, "too_close_to_tell": 6}, "mean_difference": -0.0529, "mean_absolute_difference_as_percent_of_the_mean_size": 4.0, "mean_absolute_difference_in_changes_between_members_as_percent_of_their_mean_size": 5.0}, "PBEsol against r²SCAN+rVV10": {"on_each_member's_sign": {"agree": 7, "disagree": 0}, "on_each_pair's_order": {"agree": 15, "disagree": 0, "too_close_to_tell": 6}, "mean_difference": 0.0157, "mean_absolute_difference_as_percent_of_the_mean_size": 1.2, "mean_absolute_difference_in_changes_between_members_as_percent_of_their_mean_size": 16.8}, "LDA against r²SCAN+rVV10": {"on_each_member's_sign": {"agree": 7, "disagree": 0}, "on_each_pair's_order": {"agree": 15, "disagree": 1, "too_close_to_tell": 5}, "mean_difference": 0.0671, "mean_absolute_difference_as_percent_of_the_mean_size": 5.1, "mean_absolute_difference_in_changes_between_members_as_percent_of_their_mean_size": 19.8}, "HSE06 against r²SCAN+rVV10": {"on_each_member's_sign": {"agree": 7, "disagree": 0}, "on_each_pair's_order": {"agree": 14, "disagree": 0, "too_close_to_tell": 7}, "mean_difference": -0.01, "mean_absolute_difference_as_percent_of_the_mean_size": 1.4, "mean_absolute_difference_in_changes_between_members_as_percent_of_their_mean_size": 22.8}}}, {"quantity": "the wurtzite phase's d33 with its plane clamped, in pm/V", "methods_and_checks": ["DFT, for one domain at 0 K, from structures that the learned potential PET-MAD proposed. Each functional has its own relaxations. Against measurements, the constants d of stress-free cells in r²SCAN+rVV10 had errors of −22 to +28% (9 values) in AlN and its alloys."], "members": [{"member": "in quasi-random arrangement 1", "r²SCAN+rVV10": 3.92, "r²SCAN": 3.79, "PBEsol": 4.2, "LDA": 4.14, "HSE06": 3.87}, {"member": "in quasi-random arrangement 2", "r²SCAN+rVV10": 3.91, "r²SCAN": 3.78, "PBEsol": 4.18, "LDA": 4.12, "HSE06": 3.85}, {"member": "in quasi-random arrangement 3", "r²SCAN+rVV10": 3.91, "r²SCAN": 3.78, "PBEsol": 4.19, "LDA": 4.13, "HSE06": 3.86}, {"member": "in quasi-random arrangement 4", "r²SCAN+rVV10": 3.92, "r²SCAN": 3.78, "PBEsol": 4.2, "LDA": 4.14, "HSE06": 3.86}, {"member": "filling adjacent basal planes in turn", "r²SCAN+rVV10": 3.12, "r²SCAN": 3.03, "PBEsol": 3.52, "LDA": 3.49, "HSE06": 3.23}, {"member": "confined to every second basal plane", "r²SCAN+rVV10": 3.3, "r²SCAN": 3.19, "PBEsol": 3.59, "LDA": 3.55, "HSE06": 3.31}, {"member": "filling whole columns along c", "r²SCAN+rVV10": 4.03, "r²SCAN": 3.9, "PBEsol": 4.29, "LDA": 4.22, "HSE06": 3.94}], "agreement": {"margin": 0.05, "all methods": {"on_each_member's_sign": {"agree": 7, "disagree": 0}, "on_each_pair's_order": {"agree": 15, "disagree": 0, "too_close_to_tell": 6}}, "r²SCAN against r²SCAN+rVV10": {"on_each_member's_sign": {"agree": 7, "disagree": 0}, "on_each_pair's_order": {"agree": 15, "disagree": 0, "too_close_to_tell": 6}, "mean_difference": -0.123, "mean_absolute_difference_as_percent_of_the_mean_size": 3.3, "mean_absolute_difference_in_changes_between_members_as_percent_of_their_mean_size": 4.8}, "PBEsol against r²SCAN+rVV10": {"on_each_member's_sign": {"agree": 7, "disagree": 0}, "on_each_pair's_order": {"agree": 15, "disagree": 0, "too_close_to_tell": 6}, "mean_difference": 0.294, "mean_absolute_difference_as_percent_of_the_mean_size": 7.9, "mean_absolute_difference_in_changes_between_members_as_percent_of_their_mean_size": 11.6}, "LDA against r²SCAN+rVV10": {"on_each_member's_sign": {"agree": 7, "disagree": 0}, "on_each_pair's_order": {"agree": 15, "disagree": 0, "too_close_to_tell": 6}, "mean_difference": 0.24, "mean_absolute_difference_as_percent_of_the_mean_size": 6.4, "mean_absolute_difference_in_changes_between_members_as_percent_of_their_mean_size": 15.6}, "HSE06 against r²SCAN+rVV10": {"on_each_member's_sign": {"agree": 7, "disagree": 0}, "on_each_pair's_order": {"agree": 15, "disagree": 0, "too_close_to_tell": 6}, "mean_difference": -0.0271, "mean_absolute_difference_as_percent_of_the_mean_size": 1.6, "mean_absolute_difference_in_changes_between_members_as_percent_of_their_mean_size": 18.8}}}, {"quantity": "the wurtzite phase's thickness coupling kt², in %", "methods_and_checks": ["DFT, for one domain at 0 K, from structures that the learned potential PET-MAD proposed. Each functional has its own relaxations. Against measurements, the coupling of stress-free cells in r²SCAN+rVV10 had errors of −4 to +94% (7 values) in AlN and its alloys."], "members": [{"member": "in quasi-random arrangement 1", "r²SCAN+rVV10": 5.6, "r²SCAN": 5.2, "PBEsol": 5.6, "LDA": 6.0, "HSE06": 5.5}, {"member": "in quasi-random arrangement 2", "r²SCAN+rVV10": 5.6, "r²SCAN": 5.2, "PBEsol": 5.6, "LDA": 5.9, "HSE06": 5.5}, {"member": "in quasi-random arrangement 3", "r²SCAN+rVV10": 5.6, "r²SCAN": 5.2, "PBEsol": 5.6, "LDA": 5.9, "HSE06": 5.5}, {"member": "in quasi-random arrangement 4", "r²SCAN+rVV10": 5.6, "r²SCAN": 5.2, "PBEsol": 5.6, "LDA": 5.9, "HSE06": 5.5}, {"member": "filling adjacent basal planes in turn", "r²SCAN+rVV10": 4.0, "r²SCAN": 3.8, "PBEsol": 4.4, "LDA": 4.7, "HSE06": 4.4}, {"member": "confined to every second basal plane", "r²SCAN+rVV10": 4.3, "r²SCAN": 4.0, "PBEsol": 4.5, "LDA": 4.8, "HSE06": 4.4}, {"member": "filling whole columns along c", "r²SCAN+rVV10": 5.9, "r²SCAN": 5.5, "PBEsol": 5.9, "LDA": 6.2, "HSE06": 5.7}], "agreement": {"margin": 0.15, "all methods": {"on_each_member's_sign": {"agree": 7, "disagree": 0}, "on_each_pair's_order": {"agree": 14, "disagree": 0, "too_close_to_tell": 7}}, "r²SCAN against r²SCAN+rVV10": {"on_each_member's_sign": {"agree": 7, "disagree": 0}, "on_each_pair's_order": {"agree": 15, "disagree": 0, "too_close_to_tell": 6}, "mean_difference": -0.357, "mean_absolute_difference_as_percent_of_the_mean_size": 6.8, "mean_absolute_difference_in_changes_between_members_as_percent_of_their_mean_size": 9.6}, "PBEsol against r²SCAN+rVV10": {"on_each_member's_sign": {"agree": 7, "disagree": 0}, "on_each_pair's_order": {"agree": 14, "disagree": 0, "too_close_to_tell": 7}, "mean_difference": 0.0857, "mean_absolute_difference_as_percent_of_the_mean_size": 1.6, "mean_absolute_difference_in_changes_between_members_as_percent_of_their_mean_size": 19.3}, "LDA against r²SCAN+rVV10": {"on_each_member's_sign": {"agree": 7, "disagree": 0}, "on_each_pair's_order": {"agree": 14, "disagree": 0, "too_close_to_tell": 7}, "mean_difference": 0.4, "mean_absolute_difference_as_percent_of_the_mean_size": 7.7, "mean_absolute_difference_in_changes_between_members_as_percent_of_their_mean_size": 20.5}, "HSE06 against r²SCAN+rVV10": {"on_each_member's_sign": {"agree": 7, "disagree": 0}, "on_each_pair's_order": {"agree": 14, "disagree": 0, "too_close_to_tell": 7}, "mean_difference": -0.0143, "mean_absolute_difference_as_percent_of_the_mean_size": 3.0, "mean_absolute_difference_in_changes_between_members_as_percent_of_their_mean_size": 26.5}}}, {"quantity": "the wurtzite phase's C33, in GPa", "methods_and_checks": ["DFT, for one domain at 0 K, from structures that the learned potential PET-MAD proposed. Each functional has its own relaxations. Against measurements, the stiffness of stress-free cells in r²SCAN+rVV10 had errors of −16 to +14% (19 values) in AlN and its alloys."], "members": [{"member": "in quasi-random arrangement 1", "r²SCAN+rVV10": 346.0, "r²SCAN": 344.0, "PBEsol": 325.0, "LDA": 343.0, "HSE06": 347.0}, {"member": "in quasi-random arrangement 2", "r²SCAN+rVV10": 345.0, "r²SCAN": 343.0, "PBEsol": 325.0, "LDA": 342.0, "HSE06": 346.0}, {"member": "in quasi-random arrangement 3", "r²SCAN+rVV10": 342.0, "r²SCAN": 341.0, "PBEsol": 322.0, "LDA": 340.0, "HSE06": 343.0}, {"member": "in quasi-random arrangement 4", "r²SCAN+rVV10": 344.0, "r²SCAN": 342.0, "PBEsol": 323.0, "LDA": 341.0, "HSE06": 345.0}, {"member": "filling adjacent basal planes in turn", "r²SCAN+rVV10": 374.0, "r²SCAN": 371.0, "PBEsol": 347.0, "LDA": 366.0, "HSE06": 372.0}, {"member": "confined to every second basal plane", "r²SCAN+rVV10": 360.0, "r²SCAN": 357.0, "PBEsol": 337.0, "LDA": 356.0, "HSE06": 359.0}, {"member": "filling whole columns along c", "r²SCAN+rVV10": 345.0, "r²SCAN": 343.0, "PBEsol": 324.0, "LDA": 342.0, "HSE06": 346.0}], "agreement": {"margin": 1.5, "all methods": {"on_each_member's_sign": {"agree": 7, "disagree": 0}, "on_each_pair's_order": {"agree": 15, "disagree": 0, "too_close_to_tell": 6}}, "r²SCAN against r²SCAN+rVV10": {"on_each_member's_sign": {"agree": 7, "disagree": 0}, "on_each_pair's_order": {"agree": 15, "disagree": 0, "too_close_to_tell": 6}, "mean_difference": -2.14, "mean_absolute_difference_as_percent_of_the_mean_size": 0.6, "mean_absolute_difference_in_changes_between_members_as_percent_of_their_mean_size": 6.2}, "PBEsol against r²SCAN+rVV10": {"on_each_member's_sign": {"agree": 7, "disagree": 0}, "on_each_pair's_order": {"agree": 15, "disagree": 0, "too_close_to_tell": 6}, "mean_difference": -21.9, "mean_absolute_difference_as_percent_of_the_mean_size": 6.2, "mean_absolute_difference_in_changes_between_members_as_percent_of_their_mean_size": 20.9}, "LDA against r²SCAN+rVV10": {"on_each_member's_sign": {"agree": 7, "disagree": 0}, "on_each_pair's_order": {"agree": 15, "disagree": 0, "too_close_to_tell": 6}, "mean_difference": -3.71, "mean_absolute_difference_as_percent_of_the_mean_size": 1.1, "mean_absolute_difference_in_changes_between_members_as_percent_of_their_mean_size": 15.5}, "HSE06 against r²SCAN+rVV10": {"on_each_member's_sign": {"agree": 7, "disagree": 0}, "on_each_pair's_order": {"agree": 16, "disagree": 0, "too_close_to_tell": 5}, "mean_difference": 0.286, "mean_absolute_difference_as_percent_of_the_mean_size": 0.3, "mean_absolute_difference_in_changes_between_members_as_percent_of_their_mean_size": 10.1}}}]}